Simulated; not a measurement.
{"material": "amorphous Ge₀.₇Y₀.₃O₁.₈₅ on GaN", "family": "amorphous insulators on GaN and silicon carbide", "design": {"channel": "GaN", "host": "Ge", "guest": "Y", "share": 0.3, "nitrogen": 0}, "what": "one periodic stack of amorphous Ge₀.₇Y₀.₃O₁.₈₅ and GaN(0001), with two interfaces", "formula": "Ga120Y12Ge28H18N120O83", "method": "Quenched from the melt with the learned potential PET-MAD, and partly relaxed in r²SCAN with the channel's inner planes held. The barriers use this stack's line-up, HSE06 edges for the channel, and dielectric-dependent PBE0 edges for the vibrating glass. The channel is two mirrored halves, whose backs are capped with hydrogen and face each other across a gap.", "check_against_measurements": {"summary": "Barriers for holes were compared with 18 photoemission values from three groups, mostly of simple oxides on GaN. A change of insulator within one group's values was 0.63 eV off, against 1.03 eV for predicting no change, but among the metal oxides alone it was hardly better than predicting no change. Barriers for electrons failed the same check (1.6 eV off, no better than no change), and oxynitrides, the interface's own dipole and the other properties are unchecked.", "properties": {"barrier for holes": {"bar": "missed, with an error in a change of 0.63 eV, where 0.5 was allowed and predicting no change gives 1.03", "least_change_taken_as_resolved": "0.65 eV"}}, "failed": {"barrier for electrons": "an error in a change of 1.63 eV, against a bar of 0.50 and 1.60 for predicting no change"}}, "known_limit": "Against 12 measured cases on GaN and SiC, ten of this method's conduction edges were within about 0.8 eV, as often high as low. MgO's was about 3 eV too low, and that of an oxide of Al and Ti 1.5 eV too high. So a change in the barrier for electrons between insulators was no better than predicting none.", "caveats": ["By our own rule, a cell is partly crystallised if its cations' strongest Bragg peak is over half a perfect crystal's. Glassy ones have 0.15 to 0.4 of it, and some lie between.", "The hybrid's gaps of these glasses can miss those of real films by about 2 eV either way. Silica's is 9.9 eV against a measured 8.9 (Afanas'ev and Stesmans, 2000), and MgO's barriers on GaN are 2.3 eV for holes and 0.1 for electrons, against a measured 1.2 and 2.8 (Supardan and colleagues, 2019)."], "quench_ps": 13.8, "partly_crystallised": false, "strongest_bragg_peak_of_the_cations": 0.223, "barriers_ev": {"electrons": 1.103, "holes": 1.811}, "r2scan_gap_at_one_k_point_ev": 2.292, "largest_force_left_ev_angstrom": 0.169, "structure_from_learned_potential": {"lattice_angstrom": [[9.567, 5.524, 0.0], [-9.567, 5.524, 0.0], [0.0, 0.0, 46.952]], "sites_fractional": [["Ga", 0.0034, 0.5036, 0.5951], ["Ga", 0.1683, 0.8353, 0.5993], ["Ga", 0.0036, 0.0055, 0.5985], ["Ga", 0.1669, 0.336, 0.5945], ["Ga", 0.3356, 0.6713, 0.5941], ["Ga", 0.3273, 0.1688, 0.5963], ["Ga", 0.5023, 0.4987, 0.5973], ["Ga", 0.664, 0.8319, 0.5984], ["Ga", 0.4952, 0.0081, 0.5987], ["Ga", 0.6709, 0.3361, 0.5986], ["Ga", 0.8339, 0.6719, 0.5991], ["Ga", 0.8268, 0.1629, 0.5997], ["N", 0.1678, 0.6711, 0.5824], ["N", 0.3284, 0.0024, 0.5835], ["N", 0.1627, 0.1692, 0.582], ["N", 0.3368, 0.501, 0.5829], ["N", 0.503, 0.8429, 0.5847], ["N", 0.5027, 0.3326, 0.5844], ["N", 0.6658, 0.668, 0.5838], ["N", 0.8316, 0.9992, 0.5855], ["N", 0.6658, 0.1687, 0.5844], ["N", 0.8347, 0.5033, 0.5844], ["N", 0.0026, 0.8378, 0.5851], ["N", 0.9944, 0.33, 0.5841], ["Ga", 0.1666, 0.6681, 0.5416], ["Ga", 0.3323, 0.9997, 0.5424], ["Ga", 0.1658, 0.1661, 0.5414], ["Ga", 0.3344, 0.4998, 0.5416], ["Ga", 0.5017, 0.836, 0.5426], ["Ga", 0.5008, 0.3331, 0.5426], ["Ga", 0.667, 0.6671, 0.5426], ["Ga", 0.8334, 0.0001, 0.5433], ["Ga", 0.6666, 0.167, 0.5428], ["Ga", 0.8328, 0.5005, 0.5427], ["Ga", 0.0008, 0.834, 0.5432], ["Ga", 0.9982, 0.332, 0.5422], ["N", 0.0, 0.5, 0.5286], ["N", 0.1667, 0.8333, 0.5286], ["N", 0.0, 0.0, 0.5286], ["N", 0.1667, 0.3333, 0.5286], ["N", 0.3333, 0.6667, 0.5286], ["N", 0.3333, 0.1667, 0.5286], ["N", 0.5, 0.5, 0.5286], ["N", 0.6667, 0.8333, 0.5286], ["N", 0.5, 0.0, 0.5286], ["N", 0.6667, 0.3333, 0.5286], ["N", 0.8333, 0.6667, 0.5286], ["N", 0.8333, 0.1667, 0.5286], ["Ga", 0.0, 0.5, 0.4869], ["Ga", 0.1667, 0.8333, 0.4869], ["Ga", 0.0, 0.0, 0.4869], ["Ga", 0.1667, 0.3333, 0.4869], ["Ga", 0.3333, 0.6667, 0.4869], ["Ga", 0.3333, 0.1667, 0.4869], ["Ga", 0.5, 0.5, 0.4869], ["Ga", 0.6667, 0.8333, 0.4869], ["Ga", 0.5, 0.0, 0.4869], ["Ga", 0.6667, 0.3333, 0.4869], ["Ga", 0.8333, 0.6667, 0.4869], ["Ga", 0.8333, 0.1667, 0.4869], ["N", 0.1667, 0.6667, 0.4733], ["N", 0.3333, 1.0, 0.4733], ["N", 0.1667, 0.1667, 0.4733], ["N", 0.3333, 0.5, 0.4733], ["N", 0.5, 0.8333, 0.4733], ["N", 0.5, 0.3333, 0.4733], ["N", 0.6667, 0.6667, 0.4733], ["N", 0.8333, 1.0, 0.4733], ["N", 0.6667, 0.1667, 0.4733], ["N", 0.8333, 0.5, 0.4733], ["N", 0.0, 0.8333, 0.4733], ["N", 1.0, 0.3333, 0.4733], ["Ga", 0.1667, 0.6667, 0.4316], ["Ga", 0.3333, 1.0, 0.4316], ["Ga", 0.1667, 0.1667, 0.4316], ["Ga", 0.3333, 0.5, 0.4316], ["Ga", 0.5, 0.8333, 0.4316], ["Ga", 0.5, 0.3333, 0.4316], ["Ga", 0.6667, 0.6667, 0.4316], ["Ga", 0.8333, 1.0, 0.4316], ["Ga", 0.6667, 0.1667, 0.4316], ["Ga", 0.8333, 0.5, 0.4316], ["Ga", 0.0, 0.8333, 0.4316], ["Ga", 1.0, 0.3333, 0.4316], ["N", 0.0, 0.5, 0.418], ["N", 0.1667, 0.8333, 0.418], ["N", 0.0, 0.0, 0.418], ["N", 0.1667, 0.3333, 0.418], ["N", 0.3333, 0.6667, 0.418], ["N", 0.3333, 0.1667, 0.418], ["N", 0.5, 0.5, 0.418], ["N", 0.6667, 0.8333, 0.418], ["N", 0.5, 0.0, 0.418], ["N", 0.6667, 0.3333, 0.418], ["N", 0.8333, 0.6667, 0.418], ["N", 0.8333, 0.1667, 0.418], ["Ga", 0.0, 0.5, 0.3763], ["Ga", 0.1667, 0.8333, 0.3763], ["Ga", 0.0, 0.0, 0.3763], ["Ga", 0.1667, 0.3333, 0.3763], ["Ga", 0.3333, 0.6667, 0.3763], ["Ga", 0.3333, 0.1667, 0.3763], ["Ga", 0.5, 0.5, 0.3763], ["Ga", 0.6667, 0.8333, 0.3763], ["Ga", 0.5, 0.0, 0.3763], ["Ga", 0.6667, 0.3333, 0.3763], ["Ga", 0.8333, 0.6667, 0.3763], ["Ga", 0.8333, 0.1667, 0.3763], ["N", 0.1667, 0.6667, 0.3627], ["N", 0.3333, 1.0, 0.3627], ["N", 0.1667, 0.1667, 0.3627], ["N", 0.3333, 0.5, 0.3627], ["N", 0.5, 0.8333, 0.3627], ["N", 0.5, 0.3333, 0.3627], ["N", 0.6667, 0.6667, 0.3627], ["N", 0.8333, 1.0, 0.3627], ["N", 0.6667, 0.1667, 0.3627], ["N", 0.8333, 0.5, 0.3627], ["N", 0.0, 0.8333, 0.3627], ["N", 1.0, 0.3333, 0.3627], ["H", 0.3333, 1.0, 0.341], ["H", 0.1667, 0.1667, 0.341], ["H", 0.3333, 0.5, 0.341], ["H", 0.5, 0.8333, 0.341], ["H", 0.6667, 0.6667, 0.341], ["H", 0.6667, 0.1667, 0.341], ["H", 0.8333, 0.5, 0.341], ["H", 0.0, 0.8333, 0.341], ["H", 1.0, 0.3333, 0.341], ["Ga", 0.0054, 0.5064, 0.9997], ["Ga", 0.1681, 0.8378, 0.0008], ["Ga", 0.0067, 0.0037, 0.0018], ["Ga", 0.1711, 0.3353, 0.9992], ["Ga", 0.3314, 0.6657, 0.0031], ["Ga", 0.3337, 0.1678, 0.9982], ["Ga", 0.5007, 0.4986, 0.9991], ["Ga", 0.6745, 0.8361, 0.9994], ["Ga", 0.5047, 0.0018, 0.0012], ["Ga", 0.6702, 0.3331, 0.9996], ["Ga", 0.8348, 0.6685, 0.0007], ["Ga", 0.8376, 0.1668, 0.0003], ["N", 0.1672, 0.6715, 0.0149], ["N", 0.3365, 0.0021, 0.0129], ["N", 0.1726, 0.1726, 0.0144], ["N", 0.3358, 0.5005, 0.0142], ["N", 0.5036, 0.8334, 0.0135], ["N", 0.5022, 0.3319, 0.0127], ["N", 0.6667, 0.6656, 0.0131], ["N", 0.8378, 0.0021, 0.0143], ["N", 0.6712, 0.1673, 0.0144], ["N", 0.8364, 0.5007, 0.0133], ["N", 0.0017, 0.8342, 0.0148], ["N", 0.004, 0.3378, 0.0122], ["Ga", 0.1662, 0.6674, 0.0559], ["Ga", 0.3336, 0.0007, 0.0549], ["Ga", 0.1681, 0.168, 0.0553], ["Ga", 0.3338, 0.4993, 0.0554], ["Ga", 0.5012, 0.8337, 0.0552], ["Ga", 0.5001, 0.3328, 0.0545], ["Ga", 0.6663, 0.6663, 0.0548], ["Ga", 0.8337, 0.0002, 0.0554], ["Ga", 0.6676, 0.1671, 0.0554], ["Ga", 0.8337, 0.4998, 0.0549], ["Ga", 0.0001, 0.8333, 0.0557], ["Ga", 0.0009, 0.3341, 0.0546], ["N", 0.0, 0.5, 0.0689], ["N", 0.1667, 0.8333, 0.0689], ["N", 0.0, 0.0, 0.0689], ["N", 0.1667, 0.3333, 0.0689], ["N", 0.3333, 0.6667, 0.0689], ["N", 0.3333, 0.1667, 0.0689], ["N", 0.5, 0.5, 0.0689], ["N", 0.6667, 0.8333, 0.0689], ["N", 0.5, 0.0, 0.0689], ["N", 0.6667, 0.3333, 0.0689], ["N", 0.8333, 0.6667, 0.0689], ["N", 0.8333, 0.1667, 0.0689], ["Ga", 0.0, 0.5, 0.1106], ["Ga", 0.1667, 0.8333, 0.1106], ["Ga", 0.0, 0.0, 0.1106], ["Ga", 0.1667, 0.3333, 0.1106], ["Ga", 0.3333, 0.6667, 0.1106], ["Ga", 0.3333, 0.1667, 0.1106], ["Ga", 0.5, 0.5, 0.1106], ["Ga", 0.6667, 0.8333, 0.1106], ["Ga", 0.5, 0.0, 0.1106], ["Ga", 0.6667, 0.3333, 0.1106], ["Ga", 0.8333, 0.6667, 0.1106], ["Ga", 0.8333, 0.1667, 0.1106], ["N", 0.1667, 0.6667, 0.1243], ["N", 0.3333, 1.0, 0.1243], ["N", 0.1667, 0.1667, 0.1243], ["N", 0.3333, 0.5, 0.1243], ["N", 0.5, 0.8333, 0.1243], ["N", 0.5, 0.3333, 0.1243], ["N", 0.6667, 0.6667, 0.1243], ["N", 0.8333, 1.0, 0.1243], ["N", 0.6667, 0.1667, 0.1243], ["N", 0.8333, 0.5, 0.1243], ["N", 0.0, 0.8333, 0.1243], ["N", 1.0, 0.3333, 0.1243], ["Ga", 0.1667, 0.6667, 0.1659], ["Ga", 0.3333, 1.0, 0.1659], ["Ga", 0.1667, 0.1667, 0.1659], ["Ga", 0.3333, 0.5, 0.1659], ["Ga", 0.5, 0.8333, 0.1659], ["Ga", 0.5, 0.3333, 0.1659], ["Ga", 0.6667, 0.6667, 0.1659], ["Ga", 0.8333, 1.0, 0.1659], ["Ga", 0.6667, 0.1667, 0.1659], ["Ga", 0.8333, 0.5, 0.1659], ["Ga", 0.0, 0.8333, 0.1659], ["Ga", 1.0, 0.3333, 0.1659], ["N", 0.0, 0.5, 0.1796], ["N", 0.1667, 0.8333, 0.1796], ["N", 0.0, 0.0, 0.1796], ["N", 0.1667, 0.3333, 0.1796], ["N", 0.3333, 0.6667, 0.1796], ["N", 0.3333, 0.1667, 0.1796], ["N", 0.5, 0.5, 0.1796], ["N", 0.6667, 0.8333, 0.1796], ["N", 0.5, 0.0, 0.1796], ["N", 0.6667, 0.3333, 0.1796], ["N", 0.8333, 0.6667, 0.1796], ["N", 0.8333, 0.1667, 0.1796], ["Ga", 0.0, 0.5, 0.2213], ["Ga", 0.1667, 0.8333, 0.2213], ["Ga", 0.0, 0.0, 0.2213], ["Ga", 0.1667, 0.3333, 0.2213], ["Ga", 0.3333, 0.6667, 0.2213], ["Ga", 0.3333, 0.1667, 0.2213], ["Ga", 0.5, 0.5, 0.2213], ["Ga", 0.6667, 0.8333, 0.2213], ["Ga", 0.5, 0.0, 0.2213], ["Ga", 0.6667, 0.3333, 0.2213], ["Ga", 0.8333, 0.6667, 0.2213], ["Ga", 0.8333, 0.1667, 0.2213], ["N", 0.1667, 0.6667, 0.2349], ["N", 0.3333, 1.0, 0.2349], ["N", 0.1667, 0.1667, 0.2349], ["N", 0.3333, 0.5, 0.2349], ["N", 0.5, 0.8333, 0.2349], ["N", 0.5, 0.3333, 0.2349], ["N", 0.6667, 0.6667, 0.2349], ["N", 0.8333, 1.0, 0.2349], ["N", 0.6667, 0.1667, 0.2349], ["N", 0.8333, 0.5, 0.2349], ["N", 0.0, 0.8333, 0.2349], ["N", 1.0, 0.3333, 0.2349], ["H", 0.3333, 1.0, 0.2566], ["H", 0.1667, 0.1667, 0.2566], ["H", 0.3333, 0.5, 0.2566], ["H", 0.5, 0.8333, 0.2566], ["H", 0.6667, 0.6667, 0.2566], ["H", 0.6667, 0.1667, 0.2566], ["H", 0.8333, 0.5, 0.2566], ["H", 0.0, 0.8333, 0.2566], ["H", 1.0, 0.3333, 0.2566], ["O", 0.6932, 0.3408, 0.6391], ["O", 0.8644, 0.3429, 0.681], ["O", 0.3102, 0.3055, 0.9093], ["O", 0.0209, 0.1707, 0.6825], ["O", 0.1716, 0.1814, 0.8583], ["O", 0.5334, 0.0404, 0.7377], ["Ge", 0.3304, 0.9453, 0.6596], ["O", 0.8921, 0.1735, 0.7828], ["O", 0.0325, 0.9486, 0.8396], ["O", 0.3133, 0.1557, 0.9591], ["Ge", 0.9908, 0.0623, 0.8616], ["O", 0.6447, 0.6076, 0.8203], ["Ge", 0.1543, 0.0226, 0.8113], ["O", 0.4234, 0.5839, 0.6762], ["O", 0.6449, 0.3733, 0.8498], ["Ge", 0.7219, 0.2168, 0.6611], ["Ge", 0.579, 0.6481, 0.6567], ["O", 0.3365, 0.6589, 0.6325], ["Ge", 0.1981, 0.578, 0.9343], ["Ge", 0.6924, 0.7819, 0.88], ["Ge", 0.7806, 0.0491, 0.8064], ["O", 0.4346, 0.7596, 0.7268], ["O", 0.2818, 0.2822, 0.6834], ["O", 0.2139, 0.5016, 0.7326], ["O", 0.8614, 0.3268, 0.8672], ["O", 0.1641, 0.3566, 0.6352], ["O", 0.2951, 0.0543, 0.6807], ["O", 0.2698, 0.7395, 0.7807], ["O", 0.3353, 0.1438, 0.809], ["Ge", 0.349, 0.5992, 0.7078], ["O", 0.0278, 0.016, 0.9637], ["O", 0.9977, 0.6781, 0.9104], ["O", 0.3014, 0.209, 0.633], ["O", 0.0641, 0.9792, 0.9128], ["O", 0.7721, 0.6662, 0.7401], ["O", 0.0784, 0.8329, 0.7483], ["Y", 0.3823, 0.8767, 0.8209], ["O", 0.1663, 0.8714, 0.8039], ["Ge", 0.312, 0.8834, 0.8903], ["Ge", 0.9943, 0.6862, 0.9461], ["O", 0.4177, 0.4346, 0.8532], ["O", 0.9635, 0.9076, 0.7054], ["O", 0.3429, 0.5545, 0.921], ["Ge", 0.1189, 0.7483, 0.775], ["O", 0.3264, 0.1557, 0.7461], ["Y", 0.625, 0.2609, 0.7343], ["O", 0.6755, 0.1365, 0.912], ["O", 0.4879, 0.4775, 0.9601], ["O", 0.5882, 0.1746, 0.6859], ["Ge", 0.8222, 0.4248, 0.8411], ["Ge", 0.6158, 0.7485, 0.8163], ["O", 0.8282, 0.1546, 0.9603], ["Ge", 0.1567, 0.2072, 0.6548], ["Y", 0.8826, 0.0019, 0.9334], ["Ge", 0.3857, 0.2544, 0.7768], ["O", 0.5636, 0.3422, 0.7723], ["O", 0.0488, 0.5685, 0.9602], ["Ge", 0.6803, 0.1673, 0.9477], ["O", 0.9622, 0.642, 0.7026], ["Ge", 0.0867, 0.2389, 0.7759], ["O", 0.4719, 0.0546, 0.6357], ["O", 0.5305, 0.4967, 0.6368], ["Ge", 0.0084, 0.3444, 0.8865], ["Y", 0.8907, 0.5509, 0.6627], ["O", 0.1679, 0.4189, 0.8682], ["Ge", 0.1908, 0.0141, 0.9386], ["Y", 0.1695, 0.1029, 0.7144], ["Y", 0.5009, 0.8159, 0.9388], ["Y", 0.6862, 0.0727, 0.8704], ["Ge", 0.9342, 0.4066, 0.7793], ["O", 0.0636, 0.0791, 0.7903], ["O", 0.531, 0.0095, 0.9615], ["O", 0.099, 0.4103, 0.7846], ["O", 0.6837, 0.9768, 0.6958], ["O", 0.4701, 0.5515, 0.7325], ["O", 0.1466, 0.8484, 0.9597], ["O", 0.8362, 0.6734, 0.6373], ["O", 0.7467, 0.8805, 0.796], ["O", 0.1759, 0.5287, 0.6843], ["O", 0.1871, 0.8313, 0.6384], ["Ge", 0.5197, 0.9312, 0.7101], ["O", 0.6929, 0.6926, 0.6866], ["O", 0.0352, 0.5164, 0.6344], ["O", 0.3182, 0.6728, 0.9642], ["O", 0.6729, 0.6154, 0.881], ["O", 0.6882, 0.3158, 0.9612], ["O", 0.0186, 0.0491, 0.6371], ["O", 0.2886, 0.7447, 0.9136], ["O", 0.6593, 0.8782, 0.9046], ["O", 0.7808, 0.1274, 0.6389], ["O", 0.6882, 0.8494, 0.9605], ["O", 0.6229, 0.0328, 0.8195], ["Y", 0.3312, 0.5724, 0.7709], ["O", 0.8594, 0.3464, 0.7458], ["Ge", 0.3376, 0.4109, 0.9401], ["O", 0.9503, 0.1599, 0.8919], ["Ge", 0.5958, 0.5, 0.8507], ["O", 0.9747, 0.584, 0.7806], ["O", 0.2869, 0.3449, 0.7822], ["O", 0.4502, 0.7138, 0.8076], ["O", 0.8683, 0.086, 0.8408], ["O", 0.6595, 0.8089, 0.6385], ["Ge", 0.6262, 0.5767, 0.7176], ["Ge", 0.2732, 0.3426, 0.8751], ["Ge", 0.1902, 0.5253, 0.6479], ["O", 0.0442, 0.4392, 0.9174], ["O", 0.9123, 0.5997, 0.8447], ["O", 0.0737, 0.2111, 0.7395], ["O", 0.6215, 0.818, 0.8508], ["O", 0.184, 0.3604, 0.96], ["O", 0.2085, 0.828, 0.8595], ["Ge", 0.9381, 0.7564, 0.7229], ["O", 0.3183, 0.0072, 0.9137], ["O", 0.4636, 0.9423, 0.8692], ["Y", 0.8369, 0.956, 0.6728], ["O", 0.8253, 0.3427, 0.8098], ["Y", 0.0157, 0.338, 0.7111], ["Y", 0.9975, 0.7741, 0.8718], ["Y", 0.4683, 0.2756, 0.6663], ["O", 0.6069, 0.4201, 0.7037], ["O", 0.3912, 0.8621, 0.6822], ["O", 0.8466, 0.6685, 0.9618], ["O", 0.8746, 0.8934, 0.8798]]}, "structure_after_r2scan": {"lattice_angstrom": [[9.567, 5.524, 0.0], [-9.567, 5.524, 0.0], [0.0, 0.0, 46.952]], "sites_fractional": [["Ga", 0.0015, 0.5, 0.5959], ["Ga", 0.167, 0.8319, 0.5992], ["Ga", 0.0008, 0.0008, 0.5984], ["Ga", 0.1645, 0.3317, 0.595], ["Ga", 0.3321, 0.6661, 0.595], ["Ga", 0.3251, 0.1648, 0.5963], ["Ga", 0.5009, 0.4951, 0.5973], ["Ga", 0.6618, 0.8272, 0.599], ["Ga", 0.4935, 0.0041, 0.5983], ["Ga", 0.6693, 0.3322, 0.5987], ["Ga", 0.8334, 0.6684, 0.5997], ["Ga", 0.825, 0.159, 0.5992], ["N", 0.1656, 0.6669, 0.5828], ["N", 0.327, 0.9993, 0.5833], ["N", 0.1605, 0.1658, 0.5822], ["N", 0.3346, 0.4969, 0.5832], ["N", 0.5002, 0.8375, 0.5852], ["N", 0.501, 0.329, 0.5845], ["N", 0.6651, 0.6646, 0.5841], ["N", 0.829, 0.9947, 0.5855], ["N", 0.6642, 0.1653, 0.5842], ["N", 0.8333, 0.4998, 0.5847], ["N", 0.0011, 0.8343, 0.5851], ["N", 0.9934, 0.3273, 0.5843], ["Ga", 0.1663, 0.6676, 0.5418], ["Ga", 0.3321, 0.9994, 0.5423], ["Ga", 0.1655, 0.166, 0.5415], ["Ga", 0.3341, 0.4994, 0.5418], ["Ga", 0.5012, 0.8351, 0.5428], ["Ga", 0.5006, 0.3327, 0.5427], ["Ga", 0.6671, 0.6668, 0.5427], ["Ga", 0.8329, 0.9993, 0.5432], ["Ga", 0.6664, 0.1667, 0.5427], ["Ga", 0.8329, 0.5003, 0.5428], ["Ga", 0.0005, 0.8335, 0.5433], ["Ga", 0.9982, 0.3319, 0.5424], ["N", 0.0, 0.5, 0.5286], ["N", 0.1667, 0.8333, 0.5286], ["N", 0.0, 0.0, 0.5286], ["N", 0.1667, 0.3333, 0.5286], ["N", 0.3333, 0.6667, 0.5286], ["N", 0.3333, 0.1667, 0.5286], ["N", 0.5, 0.5, 0.5286], ["N", 0.6667, 0.8333, 0.5286], ["N", 0.5, 0.0, 0.5286], ["N", 0.6667, 0.3333, 0.5286], ["N", 0.8333, 0.6667, 0.5286], ["N", 0.8333, 0.1667, 0.5286], ["Ga", 0.0, 0.5, 0.4869], ["Ga", 0.1667, 0.8333, 0.4869], ["Ga", 0.0, 0.0, 0.4869], ["Ga", 0.1667, 0.3333, 0.4869], ["Ga", 0.3333, 0.6667, 0.4869], ["Ga", 0.3333, 0.1667, 0.4869], ["Ga", 0.5, 0.5, 0.4869], ["Ga", 0.6667, 0.8333, 0.4869], ["Ga", 0.5, 0.0, 0.4869], ["Ga", 0.6667, 0.3333, 0.4869], ["Ga", 0.8333, 0.6667, 0.4869], ["Ga", 0.8333, 0.1667, 0.4869], ["N", 0.1667, 0.6667, 0.4733], ["N", 0.3333, 1.0, 0.4733], ["N", 0.1667, 0.1667, 0.4733], ["N", 0.3333, 0.5, 0.4733], ["N", 0.5, 0.8333, 0.4733], ["N", 0.5, 0.3333, 0.4733], ["N", 0.6667, 0.6667, 0.4733], ["N", 0.8333, 1.0, 0.4733], ["N", 0.6667, 0.1667, 0.4733], ["N", 0.8333, 0.5, 0.4733], ["N", 0.0, 0.8333, 0.4733], ["N", 1.0, 0.3333, 0.4733], ["Ga", 0.1667, 0.6667, 0.4316], ["Ga", 0.3333, 1.0, 0.4316], ["Ga", 0.1667, 0.1667, 0.4316], ["Ga", 0.3333, 0.5, 0.4316], ["Ga", 0.5, 0.8333, 0.4316], ["Ga", 0.5, 0.3333, 0.4316], ["Ga", 0.6667, 0.6667, 0.4316], ["Ga", 0.8333, 1.0, 0.4316], ["Ga", 0.6667, 0.1667, 0.4316], ["Ga", 0.8333, 0.5, 0.4316], ["Ga", 0.0, 0.8333, 0.4316], ["Ga", 1.0, 0.3333, 0.4316], ["N", 0.0, 0.5, 0.418], ["N", 0.1667, 0.8333, 0.418], ["N", 0.0, 0.0, 0.418], ["N", 0.1667, 0.3333, 0.418], ["N", 0.3333, 0.6667, 0.418], ["N", 0.3333, 0.1667, 0.418], ["N", 0.5, 0.5, 0.418], ["N", 0.6667, 0.8333, 0.418], ["N", 0.5, 0.0, 0.418], ["N", 0.6667, 0.3333, 0.418], ["N", 0.8333, 0.6667, 0.418], ["N", 0.8333, 0.1667, 0.418], ["Ga", 0.0, 0.5, 0.3763], ["Ga", 0.1667, 0.8333, 0.3763], ["Ga", 0.0, 0.0, 0.3763], ["Ga", 0.1667, 0.3333, 0.3763], ["Ga", 0.3333, 0.6667, 0.3763], ["Ga", 0.3333, 0.1667, 0.3763], ["Ga", 0.5, 0.5, 0.3763], ["Ga", 0.6667, 0.8333, 0.3763], ["Ga", 0.5, 0.0, 0.3763], ["Ga", 0.6667, 0.3333, 0.3763], ["Ga", 0.8333, 0.6667, 0.3763], ["Ga", 0.8333, 0.1667, 0.3763], ["N", 0.1667, 0.6667, 0.3627], ["N", 0.3333, 1.0, 0.3627], ["N", 0.1667, 0.1667, 0.3627], ["N", 0.3333, 0.5, 0.3627], ["N", 0.5, 0.8333, 0.3627], ["N", 0.5, 0.3333, 0.3627], ["N", 0.6667, 0.6667, 0.3627], ["N", 0.8333, 1.0, 0.3627], ["N", 0.6667, 0.1667, 0.3627], ["N", 0.8333, 0.5, 0.3627], ["N", 0.0, 0.8333, 0.3627], ["N", 1.0, 0.3333, 0.3627], ["H", 0.3333, 1.0, 0.341], ["H", 0.1667, 0.1667, 0.341], ["H", 0.3333, 0.5, 0.341], ["H", 0.5, 0.8333, 0.341], ["H", 0.6667, 0.6667, 0.341], ["H", 0.6667, 0.1667, 0.341], ["H", 0.8333, 0.5, 0.341], ["H", 0.0, 0.8333, 0.341], ["H", 1.0, 0.3333, 0.341], ["Ga", 0.0065, 0.5087, 0.9996], ["Ga", 0.1676, 0.8381, 0.9995], ["Ga", 0.007, 0.0025, 0.0004], ["Ga", 0.172, 0.338, 0.999], ["Ga", 0.3342, 0.6678, 0.0024], ["Ga", 0.3327, 0.1671, 0.9967], ["Ga", 0.5002, 0.4991, 0.9989], ["Ga", 0.6714, 0.8368, 1.0], ["Ga", 0.5007, 0.9983, 0.0024], ["Ga", 0.668, 0.3319, 0.9988], ["Ga", 0.8343, 0.6677, 0.9995], ["Ga", 0.8383, 0.1698, 0.0028], ["N", 0.169, 0.6737, 0.0143], ["N", 0.3334, 0.0022, 0.0127], ["N", 0.1715, 0.1721, 0.0133], ["N", 0.3365, 0.5015, 0.0142], ["N", 0.5032, 0.8333, 0.0147], ["N", 0.5006, 0.3311, 0.0121], ["N", 0.6675, 0.6661, 0.0127], ["N", 0.84, 0.0026, 0.0142], ["N", 0.6686, 0.1672, 0.0147], ["N", 0.8352, 0.4995, 0.0126], ["N", 0.0011, 0.8335, 0.0139], ["N", 0.0066, 0.3415, 0.0128], ["Ga", 0.1668, 0.668, 0.0556], ["Ga", 0.3326, 0.0007, 0.0549], ["Ga", 0.1679, 0.1678, 0.0548], ["Ga", 0.334, 0.4996, 0.0553], ["Ga", 0.5008, 0.8333, 0.0558], ["Ga", 0.4996, 0.3324, 0.0542], ["Ga", 0.6665, 0.6662, 0.0547], ["Ga", 0.8344, 0.9998, 0.0555], ["Ga", 0.6668, 0.1673, 0.0558], ["Ga", 0.8334, 0.4996, 0.0547], ["Ga", 1.0, 0.8332, 0.0553], ["Ga", 0.002, 0.3354, 0.055], ["N", 0.0, 0.5, 0.0689], ["N", 0.1667, 0.8333, 0.0689], ["N", 0.0, 0.0, 0.0689], ["N", 0.1667, 0.3333, 0.0689], ["N", 0.3333, 0.6667, 0.0689], ["N", 0.3333, 0.1667, 0.0689], ["N", 0.5, 0.5, 0.0689], ["N", 0.6667, 0.8333, 0.0689], ["N", 0.5, 0.0, 0.0689], ["N", 0.6667, 0.3333, 0.0689], ["N", 0.8333, 0.6667, 0.0689], ["N", 0.8333, 0.1667, 0.0689], ["Ga", 0.0, 0.5, 0.1106], ["Ga", 0.1667, 0.8333, 0.1106], ["Ga", 0.0, 0.0, 0.1106], ["Ga", 0.1667, 0.3333, 0.1106], ["Ga", 0.3333, 0.6667, 0.1106], ["Ga", 0.3333, 0.1667, 0.1106], ["Ga", 0.5, 0.5, 0.1106], ["Ga", 0.6667, 0.8333, 0.1106], ["Ga", 0.5, 0.0, 0.1106], ["Ga", 0.6667, 0.3333, 0.1106], ["Ga", 0.8333, 0.6667, 0.1106], ["Ga", 0.8333, 0.1667, 0.1106], ["N", 0.1667, 0.6667, 0.1243], ["N", 0.3333, 1.0, 0.1243], ["N", 0.1667, 0.1667, 0.1243], ["N", 0.3333, 0.5, 0.1243], ["N", 0.5, 0.8333, 0.1243], ["N", 0.5, 0.3333, 0.1243], ["N", 0.6667, 0.6667, 0.1243], ["N", 0.8333, 1.0, 0.1243], ["N", 0.6667, 0.1667, 0.1243], ["N", 0.8333, 0.5, 0.1243], ["N", 0.0, 0.8333, 0.1243], ["N", 1.0, 0.3333, 0.1243], ["Ga", 0.1667, 0.6667, 0.1659], ["Ga", 0.3333, 1.0, 0.1659], ["Ga", 0.1667, 0.1667, 0.1659], ["Ga", 0.3333, 0.5, 0.1659], ["Ga", 0.5, 0.8333, 0.1659], ["Ga", 0.5, 0.3333, 0.1659], ["Ga", 0.6667, 0.6667, 0.1659], ["Ga", 0.8333, 1.0, 0.1659], ["Ga", 0.6667, 0.1667, 0.1659], ["Ga", 0.8333, 0.5, 0.1659], ["Ga", 0.0, 0.8333, 0.1659], ["Ga", 1.0, 0.3333, 0.1659], ["N", 0.0, 0.5, 0.1796], ["N", 0.1667, 0.8333, 0.1796], ["N", 0.0, 0.0, 0.1796], ["N", 0.1667, 0.3333, 0.1796], ["N", 0.3333, 0.6667, 0.1796], ["N", 0.3333, 0.1667, 0.1796], ["N", 0.5, 0.5, 0.1796], ["N", 0.6667, 0.8333, 0.1796], ["N", 0.5, 0.0, 0.1796], ["N", 0.6667, 0.3333, 0.1796], ["N", 0.8333, 0.6667, 0.1796], ["N", 0.8333, 0.1667, 0.1796], ["Ga", 0.0, 0.5, 0.2213], ["Ga", 0.1667, 0.8333, 0.2213], ["Ga", 0.0, 0.0, 0.2213], ["Ga", 0.1667, 0.3333, 0.2213], ["Ga", 0.3333, 0.6667, 0.2213], ["Ga", 0.3333, 0.1667, 0.2213], ["Ga", 0.5, 0.5, 0.2213], ["Ga", 0.6667, 0.8333, 0.2213], ["Ga", 0.5, 0.0, 0.2213], ["Ga", 0.6667, 0.3333, 0.2213], ["Ga", 0.8333, 0.6667, 0.2213], ["Ga", 0.8333, 0.1667, 0.2213], ["N", 0.1667, 0.6667, 0.2349], ["N", 0.3333, 1.0, 0.2349], ["N", 0.1667, 0.1667, 0.2349], ["N", 0.3333, 0.5, 0.2349], ["N", 0.5, 0.8333, 0.2349], ["N", 0.5, 0.3333, 0.2349], ["N", 0.6667, 0.6667, 0.2349], ["N", 0.8333, 1.0, 0.2349], ["N", 0.6667, 0.1667, 0.2349], ["N", 0.8333, 0.5, 0.2349], ["N", 0.0, 0.8333, 0.2349], ["N", 1.0, 0.3333, 0.2349], ["H", 0.3333, 1.0, 0.2566], ["H", 0.1667, 0.1667, 0.2566], ["H", 0.3333, 0.5, 0.2566], ["H", 0.5, 0.8333, 0.2566], ["H", 0.6667, 0.6667, 0.2566], ["H", 0.6667, 0.1667, 0.2566], ["H", 0.8333, 0.5, 0.2566], ["H", 0.0, 0.8333, 0.2566], ["H", 1.0, 0.3333, 0.2566], ["O", 0.6926, 0.3333, 0.6393], ["O", 0.8561, 0.3234, 0.6832], ["O", 0.3101, 0.3059, 0.9094], ["O", 0.0137, 0.1446, 0.6837], ["O", 0.1611, 0.1906, 0.8584], ["O", 0.5357, 0.0259, 0.736], ["Ge", 0.3313, 0.9345, 0.6593], ["O", 0.8965, 0.1375, 0.7879], ["O", 0.1139, 0.957, 0.8501], ["O", 0.3069, 0.1525, 0.9574], ["Ge", 0.0235, 0.0294, 0.8705], ["O", 0.6482, 0.5664, 0.8219], ["Ge", 0.164, 0.9929, 0.8139], ["O", 0.4127, 0.5675, 0.6768], ["O", 0.6261, 0.3296, 0.8506], ["Ge", 0.7193, 0.2058, 0.6607], ["Ge", 0.5676, 0.6344, 0.6574], ["O", 0.329, 0.6436, 0.6333], ["Ge", 0.2023, 0.5791, 0.9352], ["Ge", 0.7123, 0.7461, 0.8814], ["Ge", 0.8054, 0.0116, 0.8133], ["O", 0.4229, 0.7409, 0.7268], ["O", 0.2746, 0.2665, 0.6841], ["O", 0.2071, 0.4768, 0.7345], ["O", 0.8497, 0.2978, 0.868], ["O", 0.1552, 0.3424, 0.6361], ["O", 0.292, 0.0402, 0.6804], ["O", 0.2652, 0.7136, 0.7864], ["O", 0.3434, 0.0984, 0.8072], ["Ge", 0.3403, 0.5778, 0.7094], ["O", 0.0246, 0.0077, 0.9614], ["O", 0.0041, 0.6945, 0.9081], ["O", 0.296, 0.1975, 0.6333], ["O", 0.0527, 0.0144, 0.9094], ["O", 0.7618, 0.6448, 0.7414], ["O", 0.0701, 0.7925, 0.7515], ["Y", 0.4056, 0.8418, 0.824], ["O", 0.114, 0.8148, 0.8089], ["Ge", 0.3137, 0.8756, 0.8907], ["Ge", 0.9963, 0.687, 0.944], ["O", 0.4153, 0.4254, 0.8534], ["O", 0.9603, 0.8796, 0.7074], ["O", 0.3441, 0.5559, 0.9199], ["Ge", 0.1069, 0.7101, 0.7793], ["O", 0.2897, 0.1012, 0.7487], ["Y", 0.6431, 0.2453, 0.7315], ["O", 0.6702, 0.0731, 0.9185], ["O", 0.4881, 0.4783, 0.96], ["O", 0.5823, 0.1576, 0.6847], ["Ge", 0.7988, 0.3758, 0.8399], ["Ge", 0.6228, 0.7096, 0.8191], ["O", 0.8297, 0.1671, 0.9635], ["Ge", 0.1508, 0.1923, 0.6552], ["Y", 0.8695, 0.0201, 0.9358], ["Ge", 0.3811, 0.2133, 0.7757], ["O", 0.555, 0.3055, 0.7676], ["O", 0.0549, 0.5753, 0.9601], ["Ge", 0.67, 0.1529, 0.9502], ["O", 0.9457, 0.6111, 0.7046], ["Ge", 0.0878, 0.2035, 0.7788], ["O", 0.4703, 0.0475, 0.6354], ["O", 0.5256, 0.4867, 0.6368], ["Ge", 0.0065, 0.3391, 0.888], ["Y", 0.8806, 0.536, 0.6636], ["O", 0.1673, 0.4252, 0.8698], ["Ge", 0.1757, 0.015, 0.9368], ["Y", 0.162, 0.0788, 0.7141], ["Y", 0.5107, 0.8234, 0.9344], ["Y", 0.7083, 0.0489, 0.8733], ["Ge", 0.9297, 0.3626, 0.7814], ["O", 0.0622, 0.0501, 0.7975], ["O", 0.5178, 0.0003, 0.9631], ["O", 0.0977, 0.3751, 0.7876], ["O", 0.6785, 0.9493, 0.6954], ["O", 0.4626, 0.531, 0.7327], ["O", 0.1431, 0.8516, 0.9579], ["O", 0.8418, 0.6689, 0.6378], ["O", 0.7653, 0.8436, 0.8016], ["O", 0.1676, 0.5084, 0.6859], ["O", 0.1887, 0.8229, 0.6378], ["Ge", 0.5157, 0.9094, 0.7095], ["O", 0.6837, 0.6719, 0.6869], ["O", 0.0292, 0.5052, 0.6356], ["O", 0.3316, 0.6758, 0.9637], ["O", 0.6676, 0.57, 0.8839], ["O", 0.6713, 0.3038, 0.9598], ["O", 0.0132, 0.0351, 0.6373], ["O", 0.2856, 0.7501, 0.9171], ["O", 0.696, 0.8574, 0.9052], ["O", 0.7791, 0.1207, 0.6381], ["O", 0.6823, 0.8573, 0.9616], ["O", 0.6434, 0.9948, 0.8253], ["Y", 0.3229, 0.5366, 0.7733], ["O", 0.8623, 0.3052, 0.7472], ["Ge", 0.3396, 0.4139, 0.9394], ["O", 0.9405, 0.1635, 0.8974], ["Ge", 0.5881, 0.4647, 0.8531], ["O", 0.9701, 0.5393, 0.7808], ["O", 0.2872, 0.3088, 0.7832], ["O", 0.4642, 0.6856, 0.8069], ["O", 0.8838, 0.0401, 0.8483], ["O", 0.6542, 0.7954, 0.6391], ["Ge", 0.6197, 0.5563, 0.718], ["Ge", 0.2698, 0.3446, 0.8754], ["Ge", 0.1833, 0.5117, 0.6493], ["O", 0.0447, 0.4515, 0.9167], ["O", 0.9033, 0.5496, 0.8404], ["O", 0.067, 0.1801, 0.7421], ["O", 0.6105, 0.7608, 0.8544], ["O", 0.1852, 0.3656, 0.9596], ["O", 0.2358, 0.789, 0.8584], ["Ge", 0.9325, 0.729, 0.726], ["O", 0.2812, 0.996, 0.908], ["O", 0.4812, 0.9342, 0.8765], ["Y", 0.8342, 0.927, 0.6741], ["O", 0.8026, 0.2931, 0.8089], ["Y", 0.0121, 0.3102, 0.7125], ["Y", 0.0155, 0.7304, 0.8629], ["Y", 0.4624, 0.2614, 0.6665], ["O", 0.6024, 0.4023, 0.7033], ["O", 0.3902, 0.8477, 0.6812], ["O", 0.8468, 0.6624, 0.9605], ["O", 0.8875, 0.833, 0.8725]]}, "definitions": "The barrier for holes is the channel's valence edge less the insulator's, and that for electrons is the insulator's conduction edge less the channel's. By our own rule, the glass's valence edge passes over one filled level for every 20 anions, which in oxides usually puts it 0.2 to 0.7 eV under the highest, and with nitrogen can put it further. Its conduction edge passes over up to as many empty levels that are spread over fewer than ten atoms.", "run_times": ["r²SCAN and HSE06 on the channel's crystal (4 atoms): 11 s on 16 vCPUs (Intel Xeon).", "melt, quench and vibrations of the glass with PET-MAD, 6 runs (114 atoms): 2,127 to 2,451 s each on 4 vCPUs (AMD EPYC).", "r²SCAN relaxation of the glass in the DFT code, 6 runs (114 atoms): 154 to 641 s each on 16 vCPUs (AMD EPYC).", "levels of the glass in the DFT code, once with HSE06 and twice with dielectric-dependent PBE0, 6 runs (114 atoms): 334 to 1,002 s each on 16 vCPUs (AMD EPYC, Intel Xeon).", "melt and quench of the insulator on the channel with PET-MAD, 10 runs (291 atoms): 1,271 to 1,868 s each on 16 vCPUs (AMD EPYC).", "r²SCAN relaxation of the stack in the DFT code, 10 runs (381 atoms): 328 to 844 s each on 16 vCPUs (AMD EPYC, Intel Xeon)."]}